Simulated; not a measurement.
{"formula": "FeAlF6", "space_group": "P-31c", "property": "orbital make-up of the electronic states", "method": {"name": "r²SCAN+U (U = 2.5 eV on Fe), with Löwdin's projections of the states", "program": "our DFT code", "known_error": "In our tests on eleven compounds of Cr to Ni, VASP's U, which acts on other orbitals than our DFT code's, gave the d states 1 to 9 points more of the valence edge, in one made the lowest empty state another band's, and moved the d states' centre up by up to 0.4 eV and the anion's p down by up to 0.6 in the five where those were compared, while another choice of orbitals often changes a share by 10 to 60% of itself."}, "notes": ["Our DFT code projects the states on free atoms' orbitals, made orthogonal by Löwdin's method, and our own script averages over energy, so counts and shares are approximate.", "A shell's centre is the mean energy of the middle 80% of its filled states, over all its element's atoms, and its marks are the means around their 10% and 90% points. Its count includes its share of the bonds, so a formally empty shell has one too.", "What a shell has below the lowest energy that is counted, as in the 2s bands of N, O and F, is left out, so its count can be short.", "Energies are from the valence-band top, and states are counted down to −12 eV. A shell may have gaps between its marks, so its centre is a mean and needn't be a level. Weight in a distant band can pull a mark far out, and the centre too.", "The U lowers the filled states of the shell that it acts on and raises the empty ones, so these figures depend on its size.", "The shares of the highest filled and the lowest empty state are means over any states that are degenerate with them. Those within 0.3 eV can differ, since a flatter band nearby can outweigh that state.", "The rest of the states lies in shells that aren't named, such as most elements' outer s, or in no orbital, as between the atoms. Most metals' empty p shells aren't projected on, so their neighbours' counts and shares take in part of that weight.", "The remaining notes are on the crystal's structure and ground state.", "In our tests on five chlorides and bromides, the gap in r²SCAN with a U was up to 1.5 eV too narrow. We have tested no fluoride, whose gap may be several eV too narrow.", "r²SCAN+U can choose the wrong magnetic order, or give one to a crystal that really has none."], "caution": "The crystal's structure or ground state is in some doubt; see the notes after the results.", "structure": {"cell": {"a": 4.797, "c": 8.834}, "sites": [["Fe", "2c", "1/3", "2/3", 0.25], ["Al", "2b", 0, 0, 0], ["F", "12i", 0.0319, 0.3223, 0.1187]], "relaxed_in": "r²SCAN+U (U = 2.5 eV on Fe)", "starting_structure": "a calculated one from the Alexandria database"}, "values": {"filled_shells": {"Fe 3d": {"electrons_per_atom": 5.5, "centre_eV": -4.79, "lower_mark_eV": -6.3, "upper_mark_eV": -1.0}, "Al 3p": {"electrons_per_atom": 0.5, "centre_eV": -3.28, "lower_mark_eV": -5.0, "upper_mark_eV": -1.6}, "F 2p": {"electrons_per_atom": 5.7, "centre_eV": -1.91, "lower_mark_eV": -4.4, "upper_mark_eV": -0.4}}, "shares_within_0.3_eV_of_the_valence_band_top_percent": {"F 2p": 81, "Fe 3d": 17, "the rest": 1}, "shares_within_0.3_eV_of_the_conduction_band_bottom_percent": {"Fe 3d": 92, "F 2p": 8}, "shares_of_the_highest_filled_state_percent": {"F 2p": 83, "Fe 3d": 16, "the rest": 1}, "shares_of_the_lowest_empty_state_percent": {"Fe 3d": 92, "F 2p": 8}}, "ground_state": {"method": "r²SCAN+U", "program": "our DFT code", "energy_above_hull_meV_per_atom": 30, "magnetic_order": "antiferromagnetic"}, "notes_on_the_results": {"notes": ["The remaining notes are on the crystal's structure and ground state.", "Another structure of this formula, one from Alexandria in space group R-3, lies 17 meV per atom below the crystal."]}, "run_times": {"this_property": ["Our DFT code, r²SCAN+U single point with density of states (16 atoms, 108 k-points, 1,183-point k-mesh for the density of states, spin-polarised): 43 s on 16 vCPUs (AMD EPYC)."]}}